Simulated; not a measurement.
{"formula": "ZnBeSe2", "space_group": "Cm", "property": "large polarons", "method": {"name": "r²SCAN, by Fröhlich's model and Feynman's solution of it, from the band masses, the Born charges and the vibrations at Γ", "program": "dft", "known_error": "In our tests on six simple semiconductors and halides, the electrons' coupling lay within 20% of the value that follows from measurements in five (listed by Devreese, arXiv:cond-mat/0004497) and was half of it in CuCl (whose measured phonon we took from memory), and holes, edges of d or f bands and compounds of Pb, Bi or Po weren't tested."}, "notes": ["Spin–orbit coupling is left out. Where an edge is made of the levels of Se, other than s levels, it can change that carrier's mass severalfold, and the other values change with the mass.", "Masses are in electron masses, at the polar phonons' energy from each band edge, and α is the Fröhlich coupling. The model leaves out short-range forces, which can trap a carrier whatever its α.", "Here k is in the reciprocal vectors of the cell that is given.", "The remaining notes are on the crystal's structure and ground state.", "The gap in r²SCAN is typically 20 to 30% too narrow, by our tests."], "structure": {"cell": {"a": 12.651, "b": 3.815, "c": 6.663, "beta": 99.62}, "sites": [["Zn", "2a", 0, 0, 0], ["Zn", "2a", 0.244, 0, 0.7361], ["Be", "2a", 0.4933, 0, 0.4861], ["Be", "2a", 0.7489, 0, 0.2486], ["Se", "2a", 0.1955, 0, 0.0757], ["Se", "2a", 0.4391, 0, 0.7872], ["Se", "2a", 0.6731, 0, 0.5305], ["Se", "2a", 0.9292, 0, 0.3205]], "relaxed_in": "r²SCAN", "starting_structure": "a calculated one from the Alexandria database"}, "values": {"electron_frohlich_coupling": 0.419, "electron_polaron_binding_meV": 18, "electron_polaron_mass_m_e": 0.21, "hole_frohlich_coupling": 0.717, "hole_polaron_binding_meV": 30, "hole_polaron_mass_m_e": 0.51, "mean_longitudinal_polar_phonon_meV": 42}, "ground_state": {"method": "r²SCAN", "program": "dft", "energy_above_hull_meV_per_atom": 19, "magnetic_order": "none"}, "notes_on_the_results": {"notes": ["ε∞ is 5.99 and ε₀ is 8.63, and 1/ε∞ − 1/ε₀, as a mean over directions, is 0.0511. The longitudinal polar modes that screen most lie between 22 and 65 meV.", "Electrons, at Γ: the conductivity mass is 0.19, and α uses ⟨√m⟩² = 0.19. Summed over the polar modes, α is 0.42, and with a mean phonon of 42 meV the length √(ħ/2mω) is 21.8 Å. The polaron is bound by 17.5 meV, and its mass is 0.21. Another valley at the zone-boundary point k = (0.5, 0.5, −0.5), 0.10 eV further from the gap, is left out.", "Holes, at Γ: the conductivity mass is 0.42, and α uses ⟨√m⟩² = 0.57. Summed over the polar modes, α is 0.72, and with a mean phonon of 42 meV the length √(ħ/2mω) is 12.7 Å. The polaron is bound by 30.1 meV, and its mass is 0.51. With the band's anisotropy, the coupling is taken to add to the polaron's mass as α = 1.05 would in a round band. By direction and band, the masses run from about 0.16 to 3.0 or more, so one mass stands for them only roughly."]}, "run_times": {"this_property": ["r²SCAN DFPT Γ-point phonons, permittivity and Born charges with their ground state (8 atoms, 72 k-points, 270-point k-mesh for the density and further k-points of its own for the field's response): 67 s on 16 vCPUs (AMD EPYC).", "r²SCAN single point with band energies, 4 runs (8 atoms, 72 k-points): from 8 s (bands at 12 k-points) to 22 s (bands at 105 k-points) on 4 vCPUs, summing to 50 s.", "Together these used 21 vCPU-minutes."]}}